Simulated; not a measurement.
{"formula": "Bi2Pd(SeO3)4", "space_group": "P2_1/c", "property": "electronic permittivity and Born charges", "method": {"name": "HSE06 perturbation theory, with the ions held, on the structure from r²SCAN", "program": "dft", "known_error": "In our tests of HSE06 on 19 crystals without moments, the electronic permittivity was typically 2% from the measured one, and at worst 35% too low."}, "notes": ["The indices and the reflectance, at normal incidence, hold well below the gap and above the vibrations, and the polarisability is by Clausius and Mossotti's relation. A single permittivity is a mean over directions, and the single index and the reflectance follow from the mean electronic permittivity. The principal indices are listed lowest first, and the birefringence is their spread.", "Tensors have x along a and y in the plane of a and b, and a Born tensor is that of the atom at its site's listed position, with a row for each direction of the field. An element's sites are numbered in the structure's order.", "The structure's stability wasn't tested in HSE06.", "The values leave out spin–orbit coupling."], "structure": {"cell": {"a": 10.84, "b": 7.235, "c": 8.133, "beta": 109.7}, "sites": [["Bi", "4e", 0.4063, 0.122, 0.2563], ["Pd", "2a", 0, 0, 0], ["Se", "4e", 0.135, 0.1703, 0.3876], ["Se", "4e", 0.3151, 0.6738, 0.3633], ["O", "4e", 0.0647, 0.119, 0.8201], ["O", "4e", 0.1557, 0.0984, 0.194], ["O", "4e", 0.2963, 0.2178, 0.4802], ["O", "4e", 0.3257, 0.6166, 0.5698], ["O", "4e", 0.4078, 0.5151, 0.3044], ["O", "4e", 0.427, 0.6445, 0.9194]], "relaxed_in": "r²SCAN", "starting_structure": "a calculated one from the Materials Project"}, "values": {"electronic_permittivity": 3.93, "refractive_index": 1.98, "principal_refractive_indices": [1.928, 1.963, 2.053], "birefringence": 0.125, "reflectance_below_the_gap": 0.108, "electronic_polarisability_Å3_per_formula_unit": 35.4, "electronic_permittivity_tensor": [[3.79, 0, -0.18], [0, 3.85, 0], [-0.18, 0, 4.14]], "born_charges_e": [{"site": "Bi", "mean": 4.95, "tensor": [[4.54, -0.97, -0.46], [-0.17, 4.89, -0.05], [-0.17, -0.02, 5.41]]}, {"site": "Pd", "mean": 1.77, "tensor": [[1.88, 1.1, 0.03], [1.38, 1.12, -0.11], [0.38, 0.06, 2.31]]}, {"site": "Se1", "mean": 2.83, "tensor": [[2.99, -0.99, 0.66], [-0.8, 2.74, 0.51], [-0.03, 1.12, 2.76]]}, {"site": "Se2", "mean": 2.89, "tensor": [[2.51, 0.02, -1.05], [0.65, 3.18, -0.1], [-1.4, -0.02, 2.97]]}, {"site": "O1", "mean": -1.54, "tensor": [[-1.6, -1.51, 0.06], [-0.75, -2.15, 0.01], [0.4, 0.57, -0.87]]}, {"site": "O2", "mean": -1.88, "tensor": [[-1.91, -0.1, -0.38], [0.26, -1.06, -1.16], [0.18, -0.53, -2.66]]}, {"site": "O3", "mean": -2.06, "tensor": [[-2.58, -0.3, -0.27], [0.02, -1.19, -0.69], [-0.67, -0.95, -2.41]]}, {"site": "O4", "mean": -2.04, "tensor": [[-1.06, -0.48, 1.05], [-0.17, -1.84, 1.22], [0.31, 0.99, -3.23]]}, {"site": "O5", "mean": -1.87, "tensor": [[-2.59, 0.17, 0.52], [0.69, -1.97, -0.23], [1.13, -0.56, -1.06]]}, {"site": "O6", "mean": -2.16, "tensor": [[-1.25, 0.26, -0.14], [1.18, -3.17, 0.14], [0.07, -0.75, -2.07]]}]}, "ground_state": {"method": "r²SCAN", "program": "dft", "energy_above_hull_meV_per_atom": 0, "magnetic_order": "none"}, "notes_on_the_results": {"notes": ["The remaining notes are on the crystal's structure and ground state.", "Without spin–orbit coupling, a wide gap in r²SCAN of an oxide of Bi is typically within about 10% of the measured edge of absorption."]}, "run_times": {"this_property": ["HSE06 single point (38 atoms, 12 k-points): 51 s on 16 vCPUs (AMD EPYC).", "HSE06 DFPT permittivity and Born charges with their ground state (38 atoms, 12 k-points, further k-points of its own for the field's response): 3.3 min on 32 vCPUs (AMD EPYC).", "Together these used 2.0 vCPU-hours."]}}